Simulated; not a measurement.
{"formula": "C22H42", "space_group": "P-1", "property": "spin–orbit splittings at the band edges", "method": {"name": "r²SCAN with spin–orbit coupling", "program": "dft", "known_error": "In our tests on 11 semiconductors with no atom heavier than tellurium, r²SCAN's split-off energies were typically 5% under the measured ones (in Carrier and Wei, arXiv:cond-mat/0403409), while its gaps are usually too narrow, and its spin splittings have had only one test against measurement (Sakano et al., arXiv:1205.3005)."}, "notes": ["The bands, and so the gap, were made self-consistent with spin–orbit coupling, with no atom moved.", "The crystal has an inversion, which with time reversal keeps every level twofold, so no band's spins are split.", "Coordinates of k are in the reciprocal axes of the conventional cell.", "The remaining notes are on the crystal's structure and ground state.", "In a crystal of molecules, the gap in r²SCAN+rVV10 was typically 35 to 45% narrower than by G₀W₀ in our tests."], "structure": {"cell": {"a": 6.072, "b": 8.08, "c": 10.425, "alpha": 87.68, "beta": 87.51, "gamma": 68.33}, "sites": [["C", "2i", 0.0145, 0.2264, 0.3003], ["C", "2i", 0.0152, 0.9213, 0.2514], ["C", "2i", 0.0448, 0.2811, 0.4161], ["C", "2i", 0.0817, 0.5512, 0.5119], ["C", "2i", 0.1389, 0.4709, 0.8109], ["C", "2i", 0.1695, 0.0346, 0.262], ["C", "2i", 0.1788, 0.6476, 0.7889], ["C", "2i", 0.1866, 0.709, 0.926], ["C", "2i", 0.3134, 0.0305, 0.1357], ["C", "2i", 0.3528, 0.9357, 0.3631], ["C", "2i", 0.4244, 0.617, 0.7262], ["H", "2i", 0.0378, 0.5022, 0.146], ["H", "2i", 0.064, 0.0923, 0.6546], ["H", "2i", 0.0351, 0.7089, 0.9856], ["H", "2i", 0.128, 0.0245, 0.8157], ["H", "2i", 0.1262, 0.7879, 0.22], ["H", "2i", 0.1531, 0.3969, 0.7242], ["H", "2i", 0.1394, 0.5895, 0.418], ["H", "2i", 0.1863, 0.1892, 0.4728], ["H", "2i", 0.2069, 0.0576, 0.0509], ["H", "2i", 0.2419, 0.4607, 0.5566], ["H", "2i", 0.2009, 0.8386, 0.9307], ["H", "2i", 0.2698, 0.9225, 0.4561], ["H", "2i", 0.2683, 0.3845, 0.8782], ["H", "2i", 0.3445, 0.6126, 0.9703], ["H", "2i", 0.4003, 0.1273, 0.1362], ["H", "2i", 0.4426, 0.5692, 0.6288], ["H", "2i", 0.4515, 0.8984, 0.1253], ["H", "2i", 0.4521, 0.8012, 0.3297], ["H", "2i", 0.4797, 0, 0.3763], ["H", "2i", 0.4582, 0.7409, 0.7211], ["H", "2i", 0.4364, 0.4801, 0.2167]], "relaxed_in": "r²SCAN+rVV10", "starting_structure": "a measured one from the Crystallography Open Database"}, "values": {"r²SCAN_gap_without_the_coupling_eV": 4.81, "r²SCAN_gap_with_the_coupling_eV": 4.81, "valence_top_at": "zone-boundary point k = (0, 0.5, 0.5)", "conduction_bottom_at": "zone-boundary point k = (0.5, 0.5, 0.5)", "valence_spin_splitting_meV": 0, "valence_spin_splitting_coefficient_α_eV_Å": 0, "conduction_spin_splitting_meV": 0, "conduction_spin_splitting_coefficient_α_eV_Å": 0}, "ground_state": {"method": "r²SCAN+rVV10", "program": "dft", "energy_above_hull_meV_per_atom": 84, "magnetic_order": "none"}, "notes_on_the_results": {"notes": ["Without the coupling, neither edge is a threefold level that lies clear of the other bands, so no split-off energy is given.", "The remaining notes are on the crystal's structure and ground state.", "Its volume ends 7% smaller than in the measured structure from which it began. The calculation leaves out thermal and zero-point expansion."]}, "run_times": {"this_property": ["r²SCAN single point, 2 runs (64 atoms): 8 s (24 k-points) and 12 s (90 k-points) on 16 vCPUs (AMD EPYC).", "r²SCAN single point with band energies, 3 runs (64 atoms, 24 k-points): from 10 s (bands at 30 k-points) to 22 s (bands at 82 k-points) on 16 vCPUs (AMD EPYC), summing to 46 s.", "r²SCAN+SOC single point with band energies (64 atoms, 24 k-points, with a search for the band edges over many further k-points): 19 s on 16 vCPUs (AMD EPYC).", "Together these used 23 vCPU-minutes."]}}